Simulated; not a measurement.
{"property": "capture of carriers at a defect's level", "host": "Hf₀.₅Zr₀.₅O₂ in hafnia's polar orthorhombic form, with Hf and Zr in alternate (001) planes", "formula": "HfZrO4", "space_group": "Pc", "defect": "Al on a site of Hf next to C on a site of O", "symbol": "Al_Hf–C_O", "level": "(+1/0)", "lies_on": "site 3 of O's 4 kinds (2 Hf and 2 Zr at a mean 2.19 Å in the crystal)", "method": "Every value is calculated by DFT, and not measured, in our plane-wave PAW DFT code. Each is under its method's name: the screened hybrid HSE06; DD-r²SCAN, which is r²SCAN with a share of 1/ε∞ = 0.205 of unscreened exact exchange; the middle-range hybrid HISS; or plain r²SCAN, whose gap is too narrow. The cell has 144 sites, on r²SCAN's lattice, with one mean-value k-point and smooth cutoffs centred on 510 eV (HSE06 and HISS) and 540 eV (DD-r²SCAN and r²SCAN). Each charge's start came from a search of many sites, shapes and spins in r²SCAN and HSE06, on an earlier build. HSE06 relaxed those starts. To find two states that a downhill path joins, one charge's structure is then given the other charge and relaxed. Each method relaxed both states at those spins, and followed each along the line through the minima, with closed shells kept unpolarised. Lower electronic states were searched for at both minima's structures, and not at the other points. The points take a looser SCF tolerance than the default, which moved a test's energy by under 0.2 meV. Where the carrier leaves its orbital on the defect, the difference of the two curves is extended as a straight line. Levels have Kumagai and Oba's correction (Phys. Rev. B 89, 195205), and count from that method's own band edges. The ions beyond the cell are added, as a second vibration that a point charge displaces, to the relaxation energies, Huang–Rhys factors, light, barriers and cross-sections. Cross-sections follow Alkauskas, Yan and Van de Walle (Phys. Rev. B 90, 075202), on each method's anharmonic curves. All take HSE06's electron–phonon coupling with the bands within 26 meV of the edge, uncorrected for the cell's charge, and a point charge's Sommerfeld factor at HSE06's harmonic mean mass. That analysis is by our own code. There is no spin–orbit coupling, dispersion term, vibrational entropy or narrowing of the gap by vibrations.", "lab_check": {"result": "This kind missed most of the marks that were set before it was compared with measurements. Only its levels passed. The figures are HSE06's, mostly for Si, Ge and GaN, and no gate oxide or silicon nitride was checked.", "levels": "Passed in HSE06 and DD-r²SCAN, and missed in the other two. 55 of 57 were found, and missed by 0.13 eV on average (10% of the gap), and by up to 0.67. DD-r²SCAN's missed by 0.13, HISS's by 0.18 and r²SCAN's by 0.28. Differences within a host missed by 0.14 eV, which is 90% of their mean size, though those over 0.2 eV had the right sign in 93% of pairs. The only three in oxides (Ga₂O₃ and ZnO) were all about 0.4 eV too shallow (34 to 71% of their depth). HSE06's gaps of GaN and AlN are 8% too narrow, and the other hybrids' 5 to 16% too wide. Oxides' gaps may be further off.", "relaxation_energies": "Missed. 20 were too large by 0.17 eV on average (53% of the measured mean), as an offset and not a factor, and the other hybrids' were larger still. In GaN about 0.07 eV of that comes from how the measured ones are defined. Changes within a host were good to 28%, and those over 0.1 eV had the right sign in 96% of pairs. Ten phonon energies were 37% too low, largely as they leave out the ions beyond the cell.", "light": "Missed. All 16 energies were too low, by 0.45 eV on average (17%; DD-r²SCAN's missed by 12% and HISS's by 11%) and by up to 1.3 in ZnO, though changes over 0.2 eV within a host all had the right sign. Ten widths in GaN were within 11% on average, but their order was unreliable.", "cross_sections": "Missed badly. 30 of 44 got a value. The 16 that release under three times their relaxation energy were off by a median factor of 10, and by up to 10⁵. The other 14 were off by a median factor of about 6,000, and by up to 10¹⁰ or more, nearly all too low, as were all 7 at attractive centres.", "barriers": "Missed. The cross-sections' own had a value for only 11, which missed by 0.02 eV on average, or as much as their size. Of the 16 classical barriers on the curves, 8 were under 0.1 eV, and the rest were 0.12 to 2.3 eV. So a high barrier or a small cross-section here doesn't show that the real capture is slow."}, "known_error": "A random sample, of 69 levels of 25 defects, was repeated in HSE06 in a cell about twice as large, at one k-point. In gaps over 2 eV the levels moved by 0.3% of the gap on average, the relaxation energies by 1.5% of their mean and the barriers by 5% of theirs. In narrower gaps those were 1.3%, 7% and 27%, the last mostly in a few cases. Cross-sections typically moved under twofold, but at worst by over 10⁵ (in Ge). By the later, fuller set of those repeats, about one in nine distances between the minima, and one in seven Huang–Rhys factors, moved by 10% or more. Searching 26 crossings in all coordinates changed their barriers by about 20% of their mean, and lowered 5 by over 0.1 eV. In a small cell, VASP's HSE06 repeated 172 sums of the two relaxation energies to 0.3% of their mean in the wider gaps, and to 0.5% in the narrower. In one more it ended in another electronic state, and was 55% higher. A barrier that rests on an extended curve is rough. Searching 61 defects again, with three times the random moves, found a lower state at 7 of their 183 stable charges (4%).", "definitions": "Q is the mass-weighted distance along the straight line from the higher charge's minimum (x = 0) to the lower's (x = 1). A charge's relaxation energy is its energy at the other's structure above its own minimum. Its phonon energy is from the cell's curvature along Q about that minimum, and its Huang–Rhys factor counts the phonons in its relaxation. A barrier on the curves is the least classical energy at which the two states meet, with the carrier at its band's edge. Tunnelling or a crossing off the line can make a real activation energy far lower, and a repulsive centre's field adds to it. Marcus's is (released − λ)²/4λ, for the mean relaxation energy λ, where the two are within twofold. A capture is inverted if it releases more than the final charge's relaxation energy. Light's energies are vertical ones, between the level and that band's edge. They're given where they lie in the gap and both charges keep the carrier on the defect, and don't show that it glows. A width is at half height, for a Gaussian. It takes one vibration along the line for all those in the cell, and so is narrower than they would give wherever soft and stiff ones both take part. A cross-section is for direct capture by many phonons alone, into one final structure, and is the coefficient over √(3kT/m), with the density-of-states mass. It leaves out capture through excited or hydrogen-like states, other vibrations, Auger capture and light, so a real one can be far larger. The carrier is taken to be in its band, though many oxides trap holes by themselves. A host's atom between the sites, with an empty site beside it, has sometimes just swung aside by about 1 Å, with its bonds whole. A small v is a vacancy.", "notes_with_values_in_HSE06_unless_they_name_another_method": ["In this host HSE06 traps a hole with no defect, about 0.35 eV from its band's edge. So a defect binds one only by as much as its level is deeper than that.", "Some of these results are doubtful; see the notes after them."], "band_gap_eV": {"HSE06": 5.62, "DD-r²SCAN": 6.33, "HISS": 6.49, "r²SCAN": 4.47}, "level_above_valence_band_eV": {"HSE06": 3.61, "DD-r²SCAN": 3.9, "HISS": 4.21, "r²SCAN": 2.73}, "distance_between_the_minima_u½Å": {"HSE06": 4.15, "DD-r²SCAN": 4.15, "HISS": 4.09, "r²SCAN": 4.1}, "longest_move_of_an_atom_Å": {"HSE06": 0.32, "DD-r²SCAN": 0.32, "HISS": 0.31, "r²SCAN": 0.32}, "part_of_each_relaxation_energy_from_ions_beyond_the_cell_eV": 0.29, "states": [{"charge": 1, "net_spin_μB": 0, "structure_in_HSE06": "One Al lies 0.88 Å from a 7-fold site of Hf, with 4 O at 1.80 to 2.13 Å and 1 C at 2.01 Å. One C lies between the sites, with 1 O at 1.29 Å, 1 Al at 2.01 Å and 1 Zr at 2.37 Å. A 4-fold site of O is empty, 3.00 Å from the Al and 1.39 Å from the C. Those two atoms are 2.01 Å apart.", "relaxation_energy_eV": {"HSE06": 1.53, "DD-r²SCAN": 1.59, "HISS": 1.66, "r²SCAN": 1.4}, "phonon_energy_meV": {"HSE06": 25, "DD-r²SCAN": 26, "HISS": 27, "r²SCAN": 24}, "Huang_Rhys_factor": {"HSE06": 53.0, "DD-r²SCAN": 53.0, "HISS": 55.0, "r²SCAN": 50.0}}, {"charge": 0, "net_spin_μB": 1, "structure_in_HSE06": "One Al lies 0.57 Å from a 7-fold site of Hf, with 3 O at 1.80 to 1.84 Å and 1 C at 1.95 Å. One C lies between the sites, with 1 O at 1.42 Å, 1 Al at 1.95 Å, 1 Zr at 2.26 Å and 1 Hf at 2.67 Å. Those two atoms are 1.95 Å apart.", "relaxation_energy_eV": {"HSE06": 1.44, "DD-r²SCAN": 1.51, "HISS": 1.58, "r²SCAN": 1.36}, "phonon_energy_meV": {"HSE06": 27, "DD-r²SCAN": 27, "HISS": 28, "r²SCAN": 26}, "Huang_Rhys_factor": {"HSE06": 47.0, "DD-r²SCAN": 48.0, "HISS": 49.0, "r²SCAN": 44.0}}], "electron_capture": {"reaction": "Al_Hf–C_O(+1) + e⁻ → Al_Hf–C_O(0)", "centre": "attractive", "energy_released_eV": {"HSE06": 2.01, "DD-r²SCAN": 2.43, "HISS": 2.29, "r²SCAN": 1.74}, "barrier_rests_on_an_extended_curve_in": "HSE06 and r²SCAN", "barrier_on_the_curves_eV": {"HSE06": 0.08, "r²SCAN": 0.04}, "Marcus's_barrier_eV": {"HSE06": 0.05, "DD-r²SCAN": 0.13, "HISS": 0.07, "r²SCAN": 0.02}, "emitted_light_eV": {"HSE06": 0.57, "DD-r²SCAN": 0.92, "HISS": 0.71, "r²SCAN": 0.38}, "its_width_at_0_K_eV": {"DD-r²SCAN": 0.5, "HISS": 0.52}, "absorbed_light_that_frees_the_carrier_eV": {"HSE06": 3.54, "DD-r²SCAN": 4.02, "HISS": 3.95, "r²SCAN": 3.14}, "doubts_on_the_cross_section": "With the coupling at Al_Hf–C_O(+1) instead, HSE06 gives 3.6e-15 cm². A value over 2.4e-14 cm² passes what s-wave scattering allows at 300 K, so it only shows that the capture is very fast.", "direct_multiphonon_cross_section_at_300_K_cm²": {"HSE06": 6.2e-14, "DD-r²SCAN": 2e-15, "HISS": 2.3e-14, "r²SCAN": 1.8e-13}, "its_range_among_the_hybrids_in_decades": 1.5, "in_HSE06": {"coupling_eV_per_u½Å": 0.033, "coupling_taken_at": "Al_Hf–C_O(0)", "Sommerfeld_factor_at_300_K": 9.2, "coefficient_at_300_K_cm³_per_s": 5.4e-07, "cross_section_cm²": {"150 K": 6.9e-14, "450 K": 6.2e-14}, "its_activation_energy_near_300_K_eV": 0.0}}, "hole_capture": {"reaction": "Al_Hf–C_O(0) + h⁺ → Al_Hf–C_O(+1)", "centre": "neutral", "energy_released_eV": {"HSE06": 3.61, "DD-r²SCAN": 3.9, "HISS": 4.21, "r²SCAN": 2.73}, "Marcus's_barrier_eV": {"HSE06": 0.76, "DD-r²SCAN": 0.89, "HISS": 1.03, "r²SCAN": 0.33}, "emitted_light_eV": {"HSE06": 2.08, "DD-r²SCAN": 2.31, "HISS": 2.54, "r²SCAN": 1.33}, "its_width_at_0_K_eV": {"HSE06": 0.54, "DD-r²SCAN": 0.55, "HISS": 0.57, "r²SCAN": 0.52}, "absorbed_light_that_frees_the_carrier_eV": {"HSE06": 5.05, "DD-r²SCAN": 5.41, "HISS": 5.78, "r²SCAN": 4.09}, "direct_multiphonon_cross_section_at_300_K_cm²": {"HSE06": 5.8e-24, "DD-r²SCAN": "under 1e-24", "HISS": "under 1e-24", "r²SCAN": 2e-19}, "in_HSE06": {"coupling_eV_per_u½Å": 0.0078, "coupling_taken_at": "Al_Hf–C_O(+1)", "Sommerfeld_factor_at_300_K": 1.0, "coefficient_at_300_K_cm³_per_s": 4.3e-17, "cross_section_cm²": {"150 K": "under 1e-24", "450 K": 1.6e-22}, "its_activation_energy_near_300_K_eV": 0.19}}, "agreement_between_methods": {"the_level_lies": {"in the gap's upper half": "HSE06, DD-r²SCAN, HISS and r²SCAN"}, "the_lower_barrier_on_the_curves_is": {"the electron's": "HSE06, DD-r²SCAN, HISS and r²SCAN"}, "the_electron's_capture_is": {"inverted": "HSE06, DD-r²SCAN, HISS and r²SCAN"}, "the_hole's_capture_is": {"inverted": "HSE06, DD-r²SCAN, HISS and r²SCAN"}, "range_of_λ_among_the_hybrids_as_percent_of_its_mean": 9}, "atoms_in_HSE06": {"orbital_that_takes_the_carrier": "By Löwdin's projections at x = 0.5 and one k-point, which can make like atoms differ, it has 53% on C1 (mostly p), 12% on O1 (mostly p), 7% on Hf1 (mostly d) and 6% on Zr2 (mostly d), and 2% on the half of the atoms that is furthest from the defect.", "bonds_and_near_distances_that_change_most_Å_from_+1_to_0": ["O5–Al1 2.128 → 2.679", "Hf1–C1 3.079 → 2.669", "O1–C1 1.292 → 1.417", "Zr3–O7 2.241 → 2.125", "Zr2–C1 2.373 → 2.258", "O8–Hf2 2.374 → 2.266"], "columns": "atom | place at x = 0, in Å from the defect's middle | move to x = 1, in Å | moments at x = 0 and 1, in μB | Bader charges likewise", "nearest_atoms": ["Al1 | -1.03 0.78 1.01 | 0.19 -0.19 -0.17 | 0.00 0.03 | 2.55 2.53", "C1 | 0.45 0.25 -0.24 | 0.17 -0.25 -0.07 | 0.00 0.50 | -0.07 -0.72", "O1 | 1.30 1.22 -0.26 | 0.06 -0.01 -0.06 | 0.00 0.12 | -1.32 -1.27", "O2 | -1.89 -0.63 1.73 | 0.02 0.03 0.00 | 0.00 0.00 | -1.50 -1.51", "O3 | -1.41 2.06 -0.21 | 0.02 -0.06 0.06 | 0.00 0.01 | -1.49 -1.50", "O4 | 0.04 1.36 2.35 | -0.03 -0.04 -0.07 | 0.00 0.00 | -1.48 -1.48", "O5 | -2.45 1.88 2.14 | -0.12 0.13 0.16 | 0.00 0.00 | -1.45 -1.38", "Zr1 | -0.89 -2.03 -2.03 | 0.03 0.03 0.01 | 0.00 0.02 | 2.72 2.72", "Zr2 | 1.91 0.31 -2.12 | 0.01 0.01 -0.02 | 0.00 0.06 | 2.61 2.60", "Hf1 | 2.25 -2.09 0.61 | -0.05 0.13 -0.06 | 0.00 0.09 | 2.74 2.72", "O6 | 0.77 -1.09 -3.19 | 0.00 0.00 -0.03 | 0.00 0.01 | -1.40 -1.40", "O7 | 0.86 -1.09 1.76 | 0.00 -0.10 0.19 | 0.00 0.05 | -1.33 -1.34", "O8 | 3.11 -0.73 -0.76 | 0.14 0.06 -0.04 | 0.00 0.01 | -1.40 -1.39", "O9 | 1.22 -3.56 -0.31 | -0.01 0.04 0.01 | 0.00 0.00 | -1.39 -1.40", "Zr3 | -0.78 -2.00 2.98 | 0.00 0.00 0.05 | 0.00 0.01 | 2.75 2.75", "Hf2 | 4.80 0.35 0.51 | 0.02 -0.01 -0.03 | 0.00 0.00 | 2.78 2.78"]}, "curves_in_HSE06": {"columns": "x | Q in u½Å | the cell's energy in eV above its own minimum, of Al_Hf–C_O(+1) | of Al_Hf–C_O(0). Brackets mark a point that the curve leaves out, as one charge's electrons are changing their state there or before it, and a dash one that wasn't obtained.", "points": ["-1.07 | -4.45 | 2.698 | –", "-0.87 | -3.60 | 1.482 | –", "-0.63 | -2.62 | 0.664 | (2.522)", "-0.34 | -1.40 | 0.164 | (1.886)", "0.00 | 0.00 | 0.000 | 1.154", "0.25 | 1.04 | 0.078 | 0.692", "0.50 | 2.08 | 0.308 | 0.328", "0.75 | 3.11 | 0.693 | 0.087", "1.00 | 4.15 | 1.246 | 0.000", "1.32 | 5.49 | 2.222 | 0.163", "1.61 | 6.69 | 3.363 | 0.619", "1.90 | 7.89 | 4.755 | 1.417", "2.20 | 9.12 | 6.396 | 2.617"]}, "host_crystal": {"primitive_cell_Å": ["0.0000 5.0511 0.0000", "-0.0077 0.0000 5.0781", "5.2654 0.0000 -0.0080"], "supercell_matrix": [[-2, 1, -1], [1, -2, -1], [-1, -2, 1]], "nearest_image_Å": 12.5, "means_over_directions_in_r²SCAN": {"optical_permittivity": 4.88, "static_permittivity": 23.6, "mean_longitudinal_optical_phonon_meV": 83}, "masses_of_one_band_and_valley_in_HSE06": {"electron": {"density_of_states": 1.8, "harmonic_mean": 1.8}, "hole": {"density_of_states": 2.5, "harmonic_mean": 1.7}}}, "notes_on_the_results": {"notes_with_values_in_HSE06_unless_they_name_another_method": ["In Al_Hf–C_O(+1), C has left its site.", "Al_Hf–C_O(+1) is never the lowest charge (a negative U), by at least 0.01 eV: +3 and 0 are equal at 3.45 eV from the valence band's edge, though their lowest states and its own aren't all on one kind of site.", "This Al_Hf–C_O(0) lies 0.17 eV above the lowest that was found at that charge, which lies on site 2 of O's 4 kinds (2 Hf and 1 Zr at a mean 2.11 Å in the crystal). The level between the two charges' lowest states, which needs a change of site, is at 3.44 eV from the valence band's edge.", "In Al_Hf–C_O(0), C has left its site."]}, "run_times": ["HSE06 relaxation and search for lower electronic states in our DFT code, 4 runs (144 atoms): 31 to 44 s each on one H100.", "HSE06 in our DFT code: both charges' relaxations, the points of both curves, and the searches for lower electronic states (144 atoms): 264 s on one H100.", "HSE06 relaxation of the perfect supercell, and band edges in the primitive cell, in our DFT code (144 atoms): 24 s on one H200.", "HSE06 electron–phonon couplings with the band edges in our DFT code (144 atoms): 148 s on one H100.", "DD-r²SCAN in our DFT code: both charges' relaxations, the points of both curves, and the searches for lower electronic states (144 atoms): 300 s on one H100.", "DD-r²SCAN relaxation of the perfect supercell, and band edges in the primitive cell, in our DFT code (144 atoms): 24 s on one H200.", "HISS in our DFT code: both charges' relaxations, the points of both curves, and the searches for lower electronic states (144 atoms): 284 s on one H100.", "HISS relaxation of the perfect supercell, and band edges in the primitive cell, in our DFT code (144 atoms): 34 s on one H200.", "r²SCAN in our DFT code: both charges' relaxations, the points of both curves, and the searches for lower electronic states (144 atoms): 1,179 s on 32 vCPUs (Intel Xeon 6975P-C).", "r²SCAN relaxation of the perfect supercell, and band edges in the primitive cell, in our DFT code (144 atoms): 17 s on 32 vCPUs (AMD EPYC)."]}